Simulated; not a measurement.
{"title": "The resistivity that dilute N adds to PtAl2", "method": "Plane-wave PAW DFT in our DFT code, at 570 eV with a Fermi–Dirac smearing of 0.1 eV. In a small cell of 81 sites, r²SCAN relaxed each defect from one or more shaken starts with no symmetry, and the lowest end was searched for lower electronic and magnetic states in each functional but LAK, which is run without spin, and only where r²SCAN finds no moment. A moment that gains under 0.01 eV is dropped. That form, and up to two within 0.2 eV of it, were then relaxed with their symmetry held in a large cell of 192 sites at the crystal's own lattice, which chose between them. The resistivity is that of a lone defect in the infinite metal, to all orders in the large cell's self-consistent potential (on 3×3×3 k-points), and is averaged over its equivalent sites and orientations. One at.% is one defect for each 100 of the crystal's atoms. Between the sites, a separate search in that small cell began from the host's own relaxed interstitials, with the guest in the place of a neighbouring host atom. Up to five of its lowest new ends were further starts, and were ranked in the large cell too. One is taken if it's lower by about 0.02 eV or more. Another start between the sites, which was ranked likewise, was the lowest form of a wider search of ours, in which learned potentials proposed forms and VASP relaxed them. At the Al site, a separate search in that small cell began with the guest in holes beside the empty site, or in the place of an unlike neighbour that had moved onto it. A few of its lowest new ends were further starts, and were ranked in the large cell too. One is taken if it's lower by about 0.02 eV or more. At the Al site, that search had one more start, which was modelled on the lowest form of a wider search of ours, in which learned potentials proposed forms and VASP relaxed them. At the Al site, a lower form of another sort, with the guest well off that site or a host atom off its own, is given separately, as a pair. Its gain is from the final runs, while the energies of the next lowest ends are the relaxations', so the two can differ. PBEsol, RPBE and LAK take the same structure, scaled to their own volume of the crystal. It's the cold, dilute limit, with no phonons, clusters or Kondo effect, and with no spin–orbit coupling unless that is named.", "our tests": "In our r²SCAN tests on about ten symmetric defects in six good metals, a denser mesh or a smearing of 0.04 eV changed the resistivity by at most 2%, and a cell of half the size by at most 4% (or 5% for one very weak scatterer). On 28 impurities' places, about twice as many fresh starts of the same kinds found nothing lower by more than about 0.01 eV, but other kinds of start often did. The functionals' spread is no bound on the error. Every guest between the sites also had a separate search, which began with it in a host atom's place. That found a lower form for about one in twelve, all in compounds, and their records give that form or tell of it. About half of all the guests between the sites also had a wider search in VASP, which led to a form lower than ours for about 4% of them, so some of the rest probably have one too. Where H, B, C, N, O, F, P, S, Cl or Ar stands for a host atom, it was also searched from farther off that site. That found a lower form or pair at about one site in five, as their records say. Other guests had that search only in a few roomy hosts. About 600 of the searched sites also had a wider search in VASP, which led to a still lower form or pair at about 4% of them, so some of the rest probably have one too.", "lab check": "This method passed its lab check on elemental metals. The main method differed from the measured residual resistivities of 67 solutes and vacancies, in 12 elemental metals, by 30% on average, where our limit for passing is 35%. The 6 vacancies were off by a factor of 1.6 on average (5 too high), and the 12 solutes in cobalt by a factor of 1.6 on average (11 too low). The worst was a magnetic solute, too low by a factor of 4.9 in r²SCAN, but within a quarter in three other functionals. The main method differed from 6 less certain values, among them Ru's only two, by a factor of 2.3 on average. We found no measurement for Rh, Ir or a compound.", "host": {"formula": "PtAl2", "structure": "fluorite", "space group": "Fm-3m (225)", "a, b and c in r²SCAN, Å": [5.906, 5.906, 5.906]}, "defects": [{"defect": "N as an extra atom that has pushed Pt off its site", "the added resistivity in the dilute limit, in µΩ·cm per at.%, as a mean over directions": {"r²SCAN": 17.2, "PBEsol": 17.1, "RPBE": 17.2, "LAK": 17.3}, "the methods' range, as % of their mean": 1, "that resistivity from the small cell, in r²SCAN": {"relaxed": 17.0, "relaxed, with spin–orbit coupling": 19.3}, "the relaxed defect, in r²SCAN": {"nearest atoms' distances from it, Å (and those of their sites in the perfect crystal)": ["4 Al at 1.98 (2.13)"], "largest move of a host atom, Å": 2.85, "its distance from the nearest site, which is Pt's, Å": 1.04, "host atoms that moved over 1 Å": ["Pt by 2.85 Å, to 2.50 Å from the nearest site, which is Al's"], "swelling of the crystal at a fixed number of sites, Å³, from the stress": 0.7, "Bader charge, e": -2.48, "host atoms' median Bader charges, e": {"Al": 2.01, "Pt": -4.03}}, "search": {"starts": 10, "of which ended in this form": 1, "next lowest ends, in r²SCAN": [{"eV higher, in the large cell": 0.12, "nearest atoms": {"Al": 4}, "shortest distance, Å": 1.92}, {"eV higher, in the large cell": 0.25, "nearest atoms": {"Al": 4}, "shortest distance, Å": 1.94}, {"eV higher, in the large cell": 0.78, "nearest atoms": {"Al": 4, "Pt": 1}, "shortest distance, Å": 2.0}]}, "doubts": ["Some of these results are doubtful; see the notes after them."], "notes_on_the_results": {"doubts": ["A host atom has moved 2.85 Å from its site, so the method is less reliable for it."]}}, {"defect": "N beside a vacancy on the Al site", "the added resistivity in the dilute limit, in µΩ·cm per at.%, as a mean over directions": {"r²SCAN": 17.2, "PBEsol": 16.9, "RPBE": 17.3, "LAK": 17.4}, "the methods' range, as % of their mean": 3, "that resistivity from the small cell, in r²SCAN": {"relaxed": 16.8, "with the host's atoms left on their sites": 15.5, "relaxed, with spin–orbit coupling": 19.0}, "the relaxed defect, in r²SCAN": {"nearest atoms' distances from it, Å (and those of their sites in the perfect crystal)": ["1 Al at 1.88 (1.73)", "2 Al at 1.91 (2.12)", "1 Pt at 2.03 (1.51)"], "largest move of a host atom, Å": 0.53, "distance from the site's middle, Å": 2.45, "swelling of the crystal at a fixed number of sites, Å³, from the stress": 4.8, "Bader charge, e": -2.05, "host atoms' median Bader charges, e": {"Al": 2.02, "Pt": -4.02}}, "search": {"starts": 6, "of which ended in this form": 4, "next lowest ends, in r²SCAN": [{"eV higher, in the small cell": 1.33, "nearest atoms": {"Al": 1, "Pt": 2}, "shortest distance, Å": 1.91}]}, "doubts": ["Some of these results are doubtful; see the notes after them."], "notes_on_the_results": {"doubts": ["In r²SCAN it's only metastable, since the same atoms are 0.59 eV lower as a pair: N at a vacancy of Pt, near Pt on the Al site."]}}, {"defect": "N bound to a vacancy on the Pt site", "the added resistivity in the dilute limit, in µΩ·cm per at.%, as a mean over directions": {"r²SCAN": 14.0, "PBEsol": 13.9, "RPBE": 14.0, "LAK": 14.0}, "the methods' range, as % of their mean": 1, "that resistivity from the small cell, in r²SCAN": {"relaxed": 13.7, "with the host's atoms left on their sites": 12.9, "relaxed, with spin–orbit coupling": 15.5}, "the relaxed defect, in r²SCAN": {"nearest atoms' distances from it, Å (and those of their sites in the perfect crystal)": ["4 Al at 1.99 (2.15)"], "largest move of a host atom, Å": 0.17, "distance from the site's middle, Å": 0.95, "swelling of the crystal at a fixed number of sites, Å³, from the stress": -4.6, "Bader charge, e": -2.46, "host atoms' median Bader charges, e": {"Al": 2.01, "Pt": -4.03}}, "search": {"starts": 6, "of which ended in this form": 4, "next lowest ends, in r²SCAN": [{"eV higher, in the large cell": 0.1, "nearest atoms": {"Al": 4}, "shortest distance, Å": 1.94}]}}], "lower pairs": [{"defect": "N at a vacancy of Pt, near Pt on the Al site", "the added resistivity in the dilute limit, in µΩ·cm per at.%, as a mean over directions": {"r²SCAN": 19.0, "PBEsol": 18.7, "RPBE": 18.9, "LAK": 19.2}, "the methods' range, as % of their mean": 3, "its energy less that of N beside a vacancy on the Al site, which has the same atoms, eV": {"r²SCAN": -0.59, "PBEsol": -0.85, "RPBE": -0.49}, "that resistivity from the small cell, in r²SCAN": {"relaxed": 18.2, "relaxed, with spin–orbit coupling": 20.8}, "the relaxed defect, in r²SCAN": {"nearest atoms' distances from it, Å (and those of their sites in the perfect crystal)": ["1 Al at 1.90 (1.53)", "3 Al at 2.00 (2.42)"], "largest move of a host atom, Å": 2.26, "distance from the site's middle, Å": 3.59, "its distance from the nearest site, which is Pt's, Å": 1.03, "host atoms that moved over 1 Å": ["Pt by 2.26 Å, to 0.29 Å from the nearest site, which is Al's"], "swelling of the crystal at a fixed number of sites, Å³, from the stress": -12.3, "Bader charge, e": -2.44, "host atoms' median Bader charges, e": {"Al": 2.01, "Pt": -4.02}}, "search": {"starts": 8, "of which ended in this form": 1, "next lowest ends, in r²SCAN": [{"eV higher, in the large cell": 0.02, "nearest atoms": {"Al": 4}, "shortest distance, Å": 1.93}, {"eV higher, in the large cell": 0.58, "nearest atoms": {"Al": 3, "Pt": 1}, "shortest distance, Å": 1.88}]}, "doubts": ["Some of these results are doubtful; see the notes after them."], "notes_on_the_results": {"doubts": ["Even the large cell's outer half moves by 0.04 Å (rms), where under 0.01 is usual, so the defect's resistivity and energy may depend on the cell.", "Another form lies within 0.04 eV, and may be the real one."]}}], "where it sits": {"about": "Each place's energy over the lowest one's, in eV, with any host atom that it replaces returned to the crystal. Vibrations are left out, and this doesn't say how much dissolves. Those of the lower pairs that have a displaced host atom are left out of all this, and can be the lowest near a bound. The energies depend on the host's chemical potentials, and are given at the two outer bounds, where one of its own point defects costs nothing. A compound that forms a second phase first can stop an eV or more short of either. A functional is left out if those defects lack it, or if in it they would form by themselves. A place that is lowest at both bounds is lowest at any composition, and otherwise these don't settle it.", "at the bound that is rich in Pt": {"as an extra atom that has pushed Pt off its site": {"r²SCAN": 0.0, "PBEsol": 0.0, "RPBE": 0.0}, "beside a vacancy on the Al site": {"r²SCAN": 2.12, "PBEsol": 2.42, "RPBE": 1.63}, "bound to a vacancy on the Pt site": {"r²SCAN": 0.48, "PBEsol": 0.36, "RPBE": 0.43}}, "at the bound that is rich in Al": {"as an extra atom that has pushed Pt off its site": {"r²SCAN": 1.0, "PBEsol": 0.83, "RPBE": 0.98}, "beside a vacancy on the Al site": {"r²SCAN": 3.86, "PBEsol": 3.85, "RPBE": 3.31}, "bound to a vacancy on the Pt site": {"r²SCAN": 0.0, "PBEsol": 0.0, "RPBE": 0.0}}, "halfway between those": {"as an extra atom that has pushed Pt off its site": {"r²SCAN": 0.26, "PBEsol": 0.23, "RPBE": 0.27}, "beside a vacancy on the Al site": {"r²SCAN": 2.75, "PBEsol": 2.95, "RPBE": 2.26}, "bound to a vacancy on the Pt site": {"r²SCAN": 0.0, "PBEsol": 0.0, "RPBE": 0.0}}}, "series": ["The resistivity of N between the sites in conductors for wiring", "The resistivity of foreign atoms between the sites of PtAl2", "The resistivity of N in place of an atom in conductors for wiring", "The resistivity of foreign atoms on the Al site of PtAl2", "The resistivity of foreign atoms on the Pt site of PtAl2", "The resistivity of N paired with a vacancy or a displaced atom in conductors for wiring"], "structures, in r²SCAN": {"crystal": {"primitive vectors, Å": [[0.0, 2.9529, 2.9529], [2.9529, 0.0, 2.9529], [2.9529, 2.9529, 0.0]], "atoms, Å": ["Al 1.4765 1.4765 1.4765", "Al 4.4294 4.4294 4.4294", "Pt 0 0 0"], "supercell, in primitive vectors": [[4, 0, 0], [0, 4, 0], [0, 0, 4]]}, "N as an extra atom that has pushed Pt off its site": {"place in the crystal, Å": [8.859, -8.859, -4.866], "nearest atoms, from there": ["N 0 0 0", "Al -1.357 1.357 0.471", "Al -1.357 -1.357 0.471", "Al 1.357 1.357 0.471", "Al 1.357 -1.357 0.471", "Al -1.568 1.568 -2.604", "Al -1.568 -1.568 -2.604", "Al 1.568 1.568 -2.604", "Al 1.568 -1.568 -2.604", "Pt 0 -2.959 1.92", "Pt 2.959 0 1.92", "Pt -2.959 0 1.92", "Pt 0 2.959 1.92", "Pt 0 0 -3.889", "Al 1.474 1.474 3.404", "Al -1.474 -1.474 3.404", "Al 1.474 -1.474 3.404", "Al -1.474 1.474 3.404", "Pt -2.861 -2.861 -0.996", "Pt 2.861 2.861 -0.996", "Pt -2.861 2.861 -0.996", "Pt 2.861 -2.861 -0.996"]}, "N beside a vacancy on the Al site": {"place in the crystal, Å": [1.476, 1.476, 1.476], "nearest atoms, from there": ["N -1.731 1.731 0.015", "Pt 1.476 -1.476 1.506", "Pt -1.486 -1.529 -1.562", "Pt 1.529 1.486 -1.562", "Al -0.14 2.768 -0.154", "Al -2.768 0.14 -0.154", "Pt -1.398 1.398 1.99", "Al 2.899 -0.002 -0.006", "Al 0.002 -2.899 -0.006", "Al -0.01 0.01 -2.958", "Al 0.109 -0.109 3.15", "Al 2.922 2.92 0.006", "Al -2.92 -2.922 0.006", "Al 2.939 -2.939 0.002", "Al 2.961 0.017 2.96", "Al -0.017 -2.961 2.96", "Al 0.047 -2.966 -2.97", "Al 2.966 -0.047 -2.97", "Al -2.962 0.016 -3.005", "Al -0.016 2.962 -3.005", "Al 0.064 2.983 3.123", "Al -2.983 -0.064 3.123", "Al -3.053 3.053 -0.194", "Pt 1.364 4.318 1.435", "Pt -4.318 -1.364 1.435", "Pt 4.42 1.47 1.472", "Pt -1.47 -4.42 1.472"]}, "N bound to a vacancy on the Pt site": {"place in the crystal, Å": [0.0, 0.0, 0.0], "nearest atoms, from there": ["N 0 0.954 0", "Al 1.359 1.479 1.359", "Al -1.359 1.479 -1.359", "Al -1.359 1.479 1.359", "Al 1.359 1.479 -1.359", "Al -1.554 -1.597 1.554", "Al 1.554 -1.597 -1.554", "Al 1.554 -1.597 1.554", "Al -1.554 -1.597 -1.554", "Pt 2.867 0.034 2.867", "Pt -2.867 0.034 -2.867", "Pt -2.867 0.034 2.867", "Pt 2.867 0.034 -2.867", "Pt -2.935 -2.947 0", "Pt 0 -2.947 2.935", "Pt 0 -2.947 -2.935", "Pt 2.935 -2.947 0", "Pt 2.948 2.944 0", "Pt 0 2.944 -2.948", "Pt 0 2.944 2.948", "Pt -2.948 2.944 0"]}, "N at a vacancy of Pt, near Pt on the Al site": {"place of the site that lost its atom, Å": [1.476, 1.476, 1.476], "nearest atoms, from there": ["Pt -0.169 -0.169 -0.169", "Pt 1.559 1.559 -1.445", "Pt 1.559 -1.445 1.559", "Pt -1.445 1.559 1.559", "Al -2.719 0.034 0.034", "Al 0.034 -2.719 0.034", "Al 0.034 0.034 -2.719", "Al 0.014 0.014 2.954", "Al 0.014 2.954 0.014", "Al 2.954 0.014 0.014", "N -2.071 -2.071 -2.071", "Al -2.826 -2.826 -0.378", "Al -2.826 -0.378 -2.826", "Al -0.378 -2.826 -2.826", "Al -0.002 -2.937 2.957", "Al -0.002 2.957 -2.937", "Al -2.937 -0.002 2.957", "Al -2.937 2.957 -0.002", "Al 2.957 -0.002 -2.937", "Al 2.957 -2.937 -0.002", "Al 2.997 2.997 0.034", "Al 2.997 0.034 2.997", "Al 0.034 2.997 2.997", "Al -3.166 -3.166 -3.166"]}}, "run_times": ["r²SCAN relaxation of the perfect crystal in our DFT code (3 atoms): 7 s on 8 vCPUs (Intel Xeon).", "r²SCAN relaxations from several starts, without symmetry, in our DFT code, 8 runs (81 to 82 atoms): 317 to 3,275 s each on 16 vCPUs (AMD EPYC, Intel Xeon, Intel Xeon 6975P-C).", "r²SCAN relaxation in our DFT code, 9 runs (192 to 193 atoms): 144 to 875 s each on 16 vCPUs (AMD EPYC, AMD EPYC 9755, AMD EPYC 9R45, Intel Xeon, Intel Xeon 6975P-C).", "r²SCAN search for lower electronic states in our DFT code, 4 runs (81 to 82 atoms): 236 to 900 s each on 16 vCPUs (AMD EPYC 9R45, Intel Xeon, Intel Xeon 6975P-C).", "PBEsol stresses of the perfect crystal, for its volume, in our DFT code (3 atoms): 12 s on 8 vCPUs (Intel Xeon).", "PBEsol search for lower electronic states in our DFT code, 4 runs (81 to 82 atoms): 188 to 514 s each on 16 vCPUs (Intel Xeon, Intel Xeon 6975P-C).", "RPBE stresses of the perfect crystal, for its volume, in our DFT code (3 atoms): 12 s on 8 vCPUs (Intel Xeon).", "RPBE search for lower electronic states in our DFT code, 4 runs (81 to 82 atoms): 172 to 285 s each on 16 vCPUs (Intel Xeon, Intel Xeon 6975P-C).", "r²SCAN residual resistivity in our DFT code, 10 runs (81 to 193 atoms): 106 to 792 s each on 16 vCPUs (AMD EPYC, Intel Xeon, Intel Xeon 6975P-C, Intel Xeon Platinum 8488C).", "PBEsol residual resistivity in our DFT code, 4 runs (192 to 193 atoms): 150 to 675 s each on 16 vCPUs (AMD EPYC, AMD EPYC 9755, Intel Xeon 6975P-C).", "RPBE residual resistivity in our DFT code, 4 runs (192 to 193 atoms): 206 to 473 s each on 16 vCPUs (AMD EPYC, AMD EPYC 9755, Intel Xeon).", "LAK stresses of the perfect crystal, for its volume, in our DFT code (3 atoms): 10 s on 8 vCPUs (AMD EPYC).", "LAK residual resistivity in our DFT code, 4 runs (192 to 193 atoms): 556 to 1,132 s each on 16 vCPUs (AMD EPYC 9755, Intel Xeon, Intel Xeon Platinum 8259CL).", "r²SCAN+SOC residual resistivity in our DFT code, 3 runs (81 to 82 atoms): 401 to 771 s each on 16 vCPUs (AMD EPYC, Intel Xeon).", "r²SCAN single point on the perfect supercell in our DFT code, 2 runs (81 to 192 atoms): 12 to 35 s each on 16 vCPUs (AMD EPYC, AMD EPYC 9755).", "PBEsol single point on the perfect supercell in our DFT code (192 atoms): 24 s on 16 vCPUs (Intel Xeon).", "RPBE single point on the perfect supercell in our DFT code (192 atoms): 46 s on 16 vCPUs (AMD EPYC 9755).", "r²SCAN stresses of the perfect crystal, for its volume, in our DFT code (3 atoms): 10 s on 8 vCPUs (AMD EPYC).", "r²SCAN+SOC residual resistivity in our DFT code, in which at least one calculation stopped for want of memory: 793 s on 16 vCPUs (AMD EPYC).", "r²SCAN+SOC residual resistivity in our DFT code (81 atoms): 40 s on one H100."]}